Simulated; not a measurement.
{"formula": "CuAlP2Se6", "space_group": "R3", "property": "electric field gradients and quadrupole couplings", "method": {"name": "r²SCAN+rVV10", "program": "dft", "known_error": "In our tests on 74 crystals, 83 quadrupole couplings of various elements lay typically 10% from the measured ones, and within 25% four times in five, though small ones can be far off."}, "notes": ["The gradients are for atoms at rest. Vzz is the tensor's principal value of largest size. A coupling is the size of eQVzz/h, for the isotope's tabulated quadrupole moment Q (Stone, IAEA, INDC(NDS)-0833, 2021). A site's number counts its element's sites in the structure's order.", "The remaining notes are on the crystal's structure and ground state.", "r²SCAN+rVV10 puts Cu's and Ag's filled d levels too high, so such a compound's gap is typically 0.6 to 1.1 eV too narrow, and can close."], "caution": "The crystal's structure or ground state is in some doubt; see the notes after the results.", "values": {"sites": {"Cu": {"Vzz_1e21_V_per_m2": 4.35, "asymmetry": 0.0, "Vzz_axis": "along c", "isotope": "63Cu", "quadrupole_coupling_size_MHz": 23.1, "highest_NQR_line_MHz": 11.6}, "Al": {"Vzz_1e21_V_per_m2": -0.18, "asymmetry": 0.0, "isotope": "27Al", "quadrupole_coupling_size_MHz": 0.638, "highest_NQR_line_MHz": 0.191}, "P1": {"Vzz_1e21_V_per_m2": -1.61, "asymmetry": 0.0}, "P2": {"Vzz_1e21_V_per_m2": 0.8, "asymmetry": 0.0}, "Se1": {"Vzz_1e21_V_per_m2": 45.8, "asymmetry": 0.48}, "Se2": {"Vzz_1e21_V_per_m2": 44.0, "asymmetry": 0.25}}}, "structure": {"cell": {"a": 6.299, "c": 20.07}, "sites": [["Cu", "3a", 0, 0, 0], ["Al", "3a", 0, 0, 0.4033], ["P", "3a", 0, 0, 0.6747], ["P", "3a", 0, 0, 0.7848], ["Se", "9b", 0.0105, 0.3477, 0.1454], ["Se", "9b", 0.0252, 0.6497, 0.9774]], "relaxed_in": "r²SCAN+rVV10", "starting_structure": "a calculated one from the Materials Project"}, "ground_state": {"method": "r²SCAN+rVV10", "program": "dft", "energy_above_hull_meV_per_atom": 0, "magnetic_order": "none"}, "notes_on_the_results": {"notes": ["By Löwdin's projections, Cu's d orbitals hold 9.81 electrons, and dxy + dx²−y² − (dxz + dyz)/2 − dz² is −0.10, with z along the axis of Vzz. These counts move charge from anions to cations, so they compare only between sites with like neighbours, and to about 0.03 electron. A positive imbalance makes Vzz more positive, but uneven p orbitals, which aren't counted, often outweigh it.", "The remaining notes are on the crystal's structure and ground state.", "The crystal's relaxation moved far from the starting structure."]}, "run_times": {"this_property": ["r²SCAN+rVV10 single point with electric field gradients (10 atoms, 196 k-points): 42 s on 4 vCPUs (AMD EPYC).", "r²SCAN+rVV10 single point (10 atoms, 196 k-points): 40 s on 4 vCPUs (AMD EPYC).", "Together these used 5.5 vCPU-minutes."]}}